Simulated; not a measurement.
{"formula": "MgSn2O3", "space_group": "Pnma", "property": "point defect", "of": {"defect": "Sb on Sn's site", "site": ["Sn", "4c", 0.3571, 0.25, 0.8326]}, "method": {"name": "HSE06 supercell at one k-point, with the atoms held where r²SCAN left them after a search in PBEsol, and corrected for its size", "program": "VASP 6.6.1, with our DFT code for the band gap and the permittivities, and pydefect 0.10.1 for the correction"}, "notes": ["VASP then ran HSE06 on six of the defect's structures and on the perfect cell, with the atoms held. Those are the states that were stable in r²SCAN or might become so, and the hybrid hasn't tested any other charge. The valence-band top is the perfect cell's highest level, moved by r²SCAN's step from its k-point to the true top, and the gap of 1.6 eV is HSE06's by our DFT code. These values leave out spin–orbit coupling, which hardly changes the ground state's gap.", "No charge more positive than +1 was calculated, so this Sb was never pentavalent, and a level may be missing low in the gap. Only the nearest neighbours are listed, so longer bonds may be left out.", "The remaining notes are on the crystal's structure and ground state.", "The gap in r²SCAN is typically 20 to 30% too narrow, by our tests."], "caution": "Some of these results are doubtful; see the notes after them.", "structure": {"cell": {"a": 6.298, "b": 3.62, "c": 16.485}, "sites": [["Mg", "4c", 0.2205, 0.25, 0.1681], ["Sn", "4c", 0.2677, 0.25, 0.5037], ["Sn", "4c", 0.3571, 0.25, 0.8326], ["O", "4c", 0.0409, 0.25, 0.2675], ["O", "4c", 0.088, 0.25, 0.0513], ["O", "4c", 0.1771, 0.25, 0.6346]], "relaxed_in": "r²SCAN", "starting_structure": "a calculated one from the Open Quantum Materials Database"}, "values": {"host_band_gap_eV": 1.62, "stable_charges": [1, -1, -3], "further_charges_may_be_stable": true, "transition_levels": [{"charges": "+1/-1", "above_valence_band_eV": 1.28, "below_conduction_band_eV": 0.35}, {"charges": "-1/-3", "above_valence_band_eV": 1.42, "below_conduction_band_eV": 0.2}]}, "ground_state": {"method": "r²SCAN", "program": "our DFT code", "energy_above_hull_meV_per_atom": 101, "magnetic_order": "none"}, "notes_on_the_results": {"notes": ["Charges from +1 to −3 were calculated, in a supercell of 96 atoms whose images lie 9.6 Å apart. There, at one mean-value k-point, away from Γ, VASP relaxed 20 defect structures with PBEsol, and then, with r²SCAN, the best at each charge that the defect held. A relaxation stops, often at its first step in the second functional, once it is predicted to gain under 4 meV more in the first or 8 meV in the second, and that gain is counted. One that runs out of steps may have up to 50 meV left. The size correction (after Kumagai and Oba) uses a static permittivity of 12 to 20 by axis. Of two sites it is on the one that is lowest at a charge of +1, by 0.01 eV in PBEsol. Its other charges were started only there, and on another site its levels may differ.", "As the Fermi level rises through the gap, the defect's charge goes from +1 to −1, then −3. (+1/−1) lies 1.28 eV above the valence-band top and 0.35 eV below the conduction-band bottom. It takes more than one electron at once, but there the charge 0 lies 0.02 eV higher, so near that a negative U isn't shown. (−1/−3) lies 1.42 eV above the valence-band top and 0.20 eV below the conduction-band bottom. It takes more than one electron at once (negative U), and there the charge −2 lies 0.26 eV higher.", "Counting from the valence-band top, the study from r²SCAN's energies, in the same gap, has (+1/0) at 1.16 eV; (0/−1) at 1.34 eV; (−1/−3) at 1.38 eV. That study's energy at a charge of 0 isn't plain r²SCAN's, whose self-interaction tends to spread a carrier. The trapped electron's energy is taken from its orbital, as calculated in the same structure without that carrier. Not all of that study's levels are settled.", "At a charge of +1, it has 3 O at 1.99 to 2.05 Å, where Sn had 3 O at 2.09 to 2.20 Å. At a charge of −1, it has 2 O at 2.06 to 2.12 Å, where Sn had 3 O at 2.09 to 2.20 Å (of which 1 O is now 3.23 Å away), and one O atom has moved 0.8 Å away from the defect's site. At a charge of −3, it has 1 O at 2.13 Å, where Sn had 3 O at 2.09 to 2.20 Å (of which 2 O are now 3.20 to 3.24 Å away), and lies 0.3 Å off the site, and 2 O atoms have moved 0.8 to 0.9 Å away from the defect's site.", "At a charge of +1, HSE06 leaves a force of 0.7 eV/Å, net of any in the perfect cell, on an atom, so that state might gain up to some tenths of an eV by relaxing. With self-interaction taken out, the study in r²SCAN traps an electron 0.46 eV from the conduction-band bottom, at a charge of 0. Methods can differ by half an eV or more on such a carrier, even on one structure.", "That near the conduction-band bottom, and at so high a charge, (−1/−3) may not lie in the gap at all, given the error of the correction for the cell's size."], "on_the_method": {"known_error": "Twenty donors' levels were 0.13 eV from measured ones on average, but the eight deeper than 0.1 eV were 0.3 off and the worst 1.2."}}, "run_times": {"this_property": ["Our DFT code, r²SCAN single point (24 atoms, 30 k-points): 14 s on 4 vCPUs (AMD EPYC).", "Our DFT code, HSE06 single point with band energies (24 atoms, 64 k-points, bands at 1 k-point): 2.7 min on 32 vCPUs (AMD EPYC).", "Our DFT code, r²SCAN single point with band energies (24 atoms, 64 k-points, bands at 4 k-points): 30 s on 4 vCPUs (AMD EPYC).", "Our DFT code, r²SCAN DFPT Γ-point phonons, permittivity and Born charges with their ground state (24 atoms, 48 k-points, 231-point k-mesh for the density and further k-points of its own for the field's response): 4.8 min on 16 vCPUs (AMD EPYC).", "pydefect, finite-size charge corrections, 32 runs: 2 to 7 s each on 4 vCPUs, summing to 1.8 min.", "Its runs, timed or not, include those on the perfect crystal, and the semilocal search for the defect's structures."]}}